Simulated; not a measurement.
{"formula": "Y3Ga5O12", "space_group": "Ia-3d", "property": "the gap in a hybrid made for molecules, with unscreened exchange at long range", "method": {"name": "a long-range corrected hybrid, starting from the crystal as relaxed in r²SCAN", "program": "dft", "settings": {"hybrid": "CAM-B3LYP"}, "run_in": "CAM-B3LYP", "as_run": ["The DFT code calculated the crystal as relaxed in r²SCAN, with no atom moved, in CAM-B3LYP, which has 19% exact exchange at short range and 65% at long range, with parameters fitted to molecules."], "in_general": "CAM-B3LYP (Yanai et al., 2004) and LC-ωPBE (Vydrov and Scuseria, 2006) lack a crystal's screening. Spin–orbit coupling and zero-point motion are left out. Allowing for those, in our tests CAM-B3LYP's gaps were 1 to 3 eV too wide in semiconductors and main-group oxides, and LC-ωPBE's 4 to 5, reaching 5 and 7 with partly filled d shells. CAM-B3LYP was within about 1 eV in alkali halides and alkaline-earth fluorides. The DFT code gives the levels and the moments. Our own scripts find the band edges, taking levels between the k-mesh's points from a like hybrid of shorter range."}, "notes": ["The DFT code calculated the crystal as relaxed in r²SCAN, with no atom moved, in CAM-B3LYP, which has 19% exact exchange at short range and 65% at long range, with parameters fitted to molecules."], "structure": {"cell": {"a": 12.282}, "sites": [["Y", "24c", 0.125, 0, 0.25], ["Ga", "16a", 0, 0, 0], ["Ga", "24d", 0.375, 0, 0.25], ["O", "96h", 0.0276, 0.0552, 0.6499]], "relaxed_in": "r²SCAN", "starting_structure": "a measured one from the Crystallography Open Database"}, "values": {"band_gap_by_CAM-B3LYP_in_eV": 8.53}, "notes_on_the_results": {"notes": ["Band gap (CAM-B3LYP): 8.53 eV, direct, at Γ. r²SCAN's own gap is 4.27 eV, and direct."]}, "run_times": {"this_calculation": ["CAM-B3LYP single point (80 atoms, 2×2×2 k-mesh): 7.1 min on 32 vCPUs (AMD EPYC).", "The DFT code, double-range-separated hybrid single point with band energies (80 atoms, 2×2×2 k-mesh, bands at 1 k-point): 2.2 min on 32 vCPUs (AMD EPYC).", "Together these used 5.0 vCPU-hours."]}}